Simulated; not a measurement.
{"fragment": "SiCl2CH2CHCH2", "formula": "SiC3H5Cl2", "face": "IrSi(011)", "about": "Part of a network of reactions for the thermal atomic layer deposition of IrSi on itself. The slab was cut from the crystal at rev-vdW-DF2's lattice (a = 5.556, b = 3.295, c = 6.265 Å), and is 7.4 Å thick, with its lowest 50% of atoms held and Si outermost. In rev-vdW-DF2 it had the lowest surface energy, by only 1 to 3%, of 38 endings of 9 low-index faces that aren't polar, each in its smallest cell, at chemical potentials midway between those of the film's equilibria with its two neighbouring solids. In rev-vdW-DF2's tests of this slab with Cl, CO and an adatom, a finer k-mesh than the energies' moved an energy of adsorption by up to 0.03 eV (1.6%), and more held layers by 0.07 eV (4.1%), where the percentages are of those energies' mean size.", "method": "Plane-wave PAW DFT. rev-vdW-DF2 made the structures and vibrations, from starts that learned potentials proposed, and r²SCAN+rVV10, optB88-vdW and RPBE are single points on those structures. optB88-vdW is close kin to rev-vdW-DF2, so their agreement shows little, and RPBE has no dispersion, so it binds large fragments too weakly. A star marks what is adsorbed. Each fragment is alone in its cell on a clean face, where a film that grows is crowded and rough. Energies are electronic, with no zero-point energy unless they say so. The slab is Ir48Si48, with its lowest 48 atoms held, in a cell of 1.57 nm² by 25 Å, with a dipole correction. Its k-mesh is 2×2 shifted for structures and 2×2 shifted for energies, which are extrapolated from a Gaussian smearing of 0.2 eV. Each energy had a search for lower electronic states. rev-vdW-DF2's also tested for a magnet, and the other methods have spin only where it found one. Free molecules and solids were relaxed in rev-vdW-DF2 too, in cells and meshes of their own, and each method has one cutoff for them and the slab. Atoms count as bonded within 1.22 times the sum of their covalent radii plus 0.1 Å, and hollows of different stacking aren't told apart. Wavenumbers are with the slab held still, so by the reduced mass the stretch of a bond to one of its atoms is too low, by up to about half where that atom is much the lighter.", "search": "The learned potential PET-MAD relaxed 112 starts, which were made by docking it at random sites. It then tried 96 changes to the lowest. Another learned potential relaxed 144 more starts. DFT relaxed 5 of the proposed structures.", "known_errors": ["Against 9 binding energies of H, O and small molecules on Ru, Rh and Ir, derived from measurements, the mean absolute error was 0.33 eV (29% of the mean size) in rev-vdW-DF2, 0.49 (43%) in r²SCAN+rVV10, 0.33 (29%) in optB88-vdW and 0.29 (25%) in RPBE. In rev-vdW-DF2, all of them were too strong. RPBE's error is mostly that of NH₃ and two alkanes, which it binds too weakly or not at all. In rev-vdW-DF2, 7 differences between them of over 0.2 eV (0.61 on average) were 25% off, and 100% had the right sign. So rev-vdW-DF2 missed our pass mark (0.2 eV and 25%, with differences under 50% off and 85% right in sign). Trends between faces are barely tested. No measured case had a halogen, a precursor or a large ligand, or was on Mo or a compound.", "A random 75 early fragments were searched again, about three times as hard and from another seed. In rev-vdW-DF2 that found a state over 0.1 eV lower (3% of a mean formation energy) in 6 of them, by at most 0.8 eV. The larger ones among them had had about 50 to 65 starts on PET-MAD, where later ones have 112."], "first_starts_that_became_something_else_on_PET-MAD": {"SiClCH2CHCH2* + Cl*": 29, "CH2CHCH2* + SiCl2*": 2, "[Cl][Si]12([Cl])[CH2][CH]1[CH2]2*": 1, "SiCH2CHCH2* + 2 Cl*": 1}, "formation_energy_eV": {"reaction": "3 CH4(g) + SiH4(g) + 2 HCl(g) → SiCl2CH2CHCH2* + 6.5 H2(g)", "rev-vdW-DF2": -1.07, "r²SCAN+rVV10": -1.15, "optB88-vdW": -1.07, "RPBE": 0.89, "range": "2.04 eV, 195% of their mean size (0.08 eV without RPBE)", "signs": "differ, but only by RPBE's"}, "in_rev-vdW-DF2": {"bonded": "C to 1 Si (×2); Si to 1 Ir; Cl to 1 Si", "bonds_to_the_slab_Å": {"C1–Si(s)": [1.96], "C4–Si(s)": [1.96], "Si9–Ir(s)": [2.3], "Cl11–Si(s)": [2.41]}, "own_bonds_Å": {"C1–C4": 1.58, "C4–C6": 1.55, "C6–Si9": 1.89, "Si9–Cl10": 2.1, "Si9–Cl11": 2.28}, "bader_charge_e": -0.9, "bader_charges_e": {"C1": -0.6, "C4": -0.55, "C6": -0.68, "Si9": 2.27, "Cl10": -0.73, "Cl11": -0.7}, "work_function_eV": {"clean": 4.95, "with_it": 4.71}, "d_band_centre_of_the_bonded_atoms_when_clean_eV": -2.08, "largest_move_of_a_slab_atom_Å": 0.43, "poses_and_their_eV_above_it_on_the_structures_mesh": [["C to 1 Si (×2); Si to 1 Ir; Cl to 1 Si", 0.0], ["C to 1 Ir; C to 1 Si; Si to 1 Ir and 1 Si; Cl to 1 Si", 0.02], ["C to 1 Si; C to 1 Ir; Si to 1 Ir and 1 Si; Cl to 1 Si", 0.13]], "structure_Å": "C1 0.00 0.00 2.02; H2 -0.53 0.87 2.45; H3 0.86 -0.20 2.68; C4 -0.95 -1.26 2.00; H5 -1.83 -1.04 2.63; C6 -0.26 -2.53 2.53; H7 0.83 -2.47 2.33; H8 -0.37 -2.65 3.62; Si9 -0.67 -4.15 1.64; Cl10 0.53 -5.58 2.61; Cl11 -2.66 -4.91 2.45; Si(s) 0.59 0.59 0.25; Si(s) -1.59 -1.64 0.19; Ir(s) -1.02 -4.03 -0.62; Si(s) -3.01 -5.21 0.09"}, "doubts": ["Some of these results are doubtful; see the notes after them."], "notes_on_the_results": {"doubts": ["In DFT 2 of its 5 starts didn't stay whole, and the lowest of those became SiClCH2CHCH2* + Cl*, so this minimum may be a high and short-lived one, whose energy is no guide to how strongly the face binds it."]}, "run_times": ["a search for a fragment's poses with the learned potential PET-MAD (107 atoms): 614 s on 16 vCPUs (Intel Xeon).", "relaxations with a learned potential, and not DFT (107 atoms): 26 s on one shared H100.", "rev-vdW-DF2 relaxation of a slab, 6 runs (96 to 107 atoms): 55 to 919 s each on 16 vCPUs (AMD EPYC, Intel Xeon).", "rev-vdW-DF2 single point on a slab, with a search for lower electronic states, 4 runs (96 to 107 atoms): 29 to 369 s each on 16 vCPUs (AMD EPYC, Intel Xeon).", "r²SCAN+rVV10 single point on a slab, with a search for lower electronic states, 2 runs (96 to 107 atoms): 116 to 131 s each on 16 vCPUs (AMD EPYC).", "optB88-vdW single point on a slab, with a search for lower electronic states, 2 runs (96 to 107 atoms): 31 to 78 s each on 16 vCPUs (AMD EPYC, Intel Xeon).", "RPBE single point on a slab, with a search for lower electronic states, 2 runs (96 to 107 atoms): 21 to 40 s each on 16 vCPUs (AMD EPYC).", "rev-vdW-DF2 force constants of an adsorbate by finite differences in the DFT code, 2 runs (107 atoms): 922 to 2,121 s each on 16 vCPUs (Intel Xeon)."]}